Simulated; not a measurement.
{"material": "amorphous Hf₉₀La₅Ta₅ oxide", "nominal_atomic_percent": {"Hf": 30.0, "La": 1.67, "O": 66.67, "Ta": 1.67}, "how_its_cells_were_made": "The learned potential PET-MAD-S 1.6 cooled 6 melts of about 100 atoms (starting temperature 4200 to 4400 K) at 92 to 97 K/ps, with its pressure corrected to DFT's, to 45% of their starting temperature, and then to 300 K in a few ps. VASP, in r²SCAN+rVV10 without spin, then relaxed each glass's atoms and volume at 0 K. Springs kept the hot anions from pairing. So fast a quench leaves more disorder than a real glass has, and the composition may really crystallise or unmix.", "cell": "Number 6 of 6. One cell's values scatter about the glass's.", "atoms_in_the_cell": {"Hf": 29, "La": 2, "O": 66, "Ta": 2}, "structure": {"method": "A learned potential's quench, last relaxed in r²SCAN+rVV10 by our DFT code.", "cubic_cell_side_angstrom": 10.638, "positions_angstrom": {"Hf": [[6.47, 2.19, 9.96], [10.4, 6.26, 4.69], [3.59, 0.44, 1.06], [8.43, 8.84, 3.13], [6.84, 0.92, 2.94], [6.39, 1.28, 6.16], [3.6, 1.08, 4.2], [4.89, 6.64, 7.93], [2.92, 7.64, 10.38], [9.12, 10.05, 0.12], [1.24, 3.07, 0.08], [7.45, 4.04, 1.95], [7.95, 5.19, 9.51], [4.81, 9.01, 5.43], [1.83, 7.71, 6.69], [4.42, 10.22, 8.45], [6.0, 8.8, 0.4], [8.64, 3.34, 4.79], [10.37, 1.03, 2.62], [9.89, 10.49, 5.67], [0.87, 2.81, 6.11], [9.15, 1.79, 8.2], [0.69, 5.28, 8.52], [4.04, 4.53, 5.55], [3.82, 2.91, 8.09], [1.24, 0.29, 9.03], [10.22, 6.55, 1.2], [4.42, 4.63, 0.48], [1.76, 4.05, 3.05]], "La": [[1.84, 8.69, 2.94], [8.63, 8.25, 7.87]], "O": [[0.59, 2.73, 1.98], [3.5, 6.29, 6.39], [8.08, 2.38, 6.5], [0.25, 10.63, 0.98], [3.72, 8.62, 7.13], [7.52, 9.01, 9.79], [2.6, 9.52, 9.46], [0.0, 1.89, 9.63], [7.96, 3.3, 8.93], [1.19, 7.67, 0.77], [8.76, 2.64, 2.82], [0.53, 5.53, 2.7], [8.1, 0.94, 9.77], [0.07, 4.18, 4.78], [0.43, 4.94, 10.57], [10.19, 1.71, 4.79], [4.72, 1.29, 2.49], [2.21, 2.57, 4.43], [8.36, 5.13, 6.03], [5.62, 1.66, 8.09], [8.5, 10.64, 7.15], [0.35, 6.25, 6.72], [4.49, 2.89, 10.03], [8.93, 8.28, 1.12], [6.8, 2.16, 1.31], [8.02, 10.42, 4.49], [2.23, 3.86, 9.13], [5.48, 0.14, 4.57], [3.75, 9.07, 1.15], [10.48, 9.9, 3.76], [5.76, 10.08, 6.95], [8.58, 5.29, 0.85], [2.33, 1.33, 10.48], [2.47, 3.8, 6.7], [9.57, 6.33, 9.09], [3.52, 6.38, 1.53], [5.5, 4.6, 2.28], [6.83, 6.45, 8.57], [10.25, 9.7, 9.15], [4.54, 2.36, 5.81], [4.99, 4.53, 7.47], [4.83, 8.3, 9.36], [3.05, 10.0, 5.02], [2.3, 0.43, 2.67], [8.8, 7.67, 5.26], [3.31, 5.11, 3.78], [8.62, 0.18, 2.03], [6.44, 4.29, 10.62], [5.9, 7.0, 1.21], [2.98, 0.98, 7.92], [0.38, 9.1, 6.62], [1.88, 6.97, 8.66], [9.95, 7.45, 3.07], [2.82, 3.72, 1.35], [4.03, 5.95, 9.67], [8.1, 5.06, 3.63], [5.62, 5.49, 4.65], [1.45, 7.29, 4.74], [6.8, 2.42, 4.38], [6.88, 7.45, 3.52], [10.41, 3.63, 7.59], [6.54, 9.65, 2.13], [4.2, 7.88, 3.83], [5.23, 0.18, 10.32], [6.14, 7.47, 6.3], [0.33, 1.08, 7.14]], "Ta": [[4.96, 6.46, 2.84], [7.27, 6.37, 5.13]]}}, "density": {"method": "The volume that VASP's r²SCAN+rVV10 gave after the learned potential's quench.", "known_error": "It was 4% from the measured density (root mean square) in 45 oxide glasses and dense films.", "g_per_cm3": 9.48}, "thermal_conductivity": {"method": "Calculated by the harmonic theory of Allen and Feldman, in r²SCAN+rVV10 without spin, by our plane-wave PAW DFT code. That relaxed the cell's atoms again at its volume, to 0.003 eV/Å, and found its force constants by perturbation theory, at 500 eV and Γ. They were interpolated to 4×4×4 wavevectors, with the long-ranged forces of the Born charges. A mode's diffusivity sums its couplings to the others by the heat flux, and we gave that sum's delta function a Gaussian's standard deviation of 1.1 meV, which is four spacings of the lower half of the modes. The modes have Bose–Einstein statistics, and the structure is frozen at every temperature. Anharmonicity, the long free paths of sound waves, any electrons' heat and a film's interfaces are left out.", "known_error": "It usually reads low, and it failed its check on films. For about 55 bulk oxide glasses at room temperature, it gave a median 0.8 of the measured value, and 0.65 to 1.1 for eight in ten. About a quarter of those were measured as diffusivities, which we multiplied by our own heat capacities. For 19 oxide and nitride films the median was 0.8 too, but that range was 0.5 to 1.6, and it predicted the changes between one laboratory's films no better than assuming none. In–Zn and In–Ga–Zn oxides read 0.45 to 0.75, and no oxide of Hf or Zr could be checked. Other temperatures are nearly unchecked, and the cold values can be much lower still, as Si₃N₄'s was at 100 K.", "cautions": ["Some of these results are doubtful; see the notes after them."], "at_300_k_w_per_m_k": 0.905, "along_x_y_and_z_at_300_k_w_per_m_k": [0.871, 0.854, 0.99], "by_temperature_w_per_m_k": {"100 K": 0.447, "150 K": 0.614, "200 K": 0.743, "250 K": 0.837, "300 K": 0.905, "400 K": 0.99, "500 K": 1.04, "600 K": 1.07}, "notes_on_the_results": {"cautions": ["In this cell, some interpolated modes away from Γ are imaginary, and are left out."]}}, "dielectric_response": {"method": "Perturbation theory in r²SCAN+rVV10 by our DFT code, on a shifted 2×2×2 mesh, with the ions' part from the harmonic modes at Γ. One soft mode can dominate that part in a cell.", "known_error": "These weren't themselves checked against measurements. In 356 oxide cells both constants were a median 2% above those of a method in VASP, whose static constant erred by about 25% against measured oxides. That one was 1.6 to 1.8 times too high for five of nine films with much La or Zr, and only 0.4 to 0.6 of the four highest measured constants, those of Nb₂O₅, SrTa₂O₆, LaLuO₃ and a bismuth borate.", "electronic_dielectric_constant": 4.51, "static_dielectric_constant": 22.5, "mean_born_charges_e": {"Hf": 5.04, "La": 4.38, "O": -2.53, "Ta": 5.95}}, "run_times": ["r²SCAN+rVV10 relaxation, perturbation theory with a field and Allen–Feldman sums in our DFT code (99 atoms): 849 s on 16 vCPUs (AMD EPYC)."]}